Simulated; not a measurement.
{"formula": "Y2Te2S", "space_group": "Ibam", "property": "lattice thermal conductivity", "of": {"temperature_K": 600}, "method": {"name": "the phonons' Boltzmann equation with three-phonon, four-phonon and isotope scattering, and wave-like tunnelling between branches, on forces from r²SCAN+rVV10", "program": "The DFT code, phono3py 4.13 and FourPhonon 1.3, with our own scripts for the force constants", "known_error": "In our test of r²SCAN near 300 K on 7 crystals with such strongly damped phonons, it was typically a factor of 1.4 from the measured value, and mostly too low."}, "notes": ["The crystal is taken as perfectly ordered, and any mixing of its elements on one kind of site, as in a solid solution, would usually lower the conductivity, and greatly if their masses differ widely.", "The conductivity is a mean over directions, for the perfect lattice as it is at 0 K, whether or not that survives to this temperature.", "The force constants were fitted to the forces in 128 randomly displaced supercells, without the long-range forces of Born charges, for which the crystal's gap in r²SCAN+rVV10 is too narrow.", "The strongest bonds set the cubic forces' share, which says little of a loosely held atom.", "The carriers' medians are weighted by the heat that each mode carries, and that of the free path needn't be the product of the other two. These medians follow whichever modes still carry the heat, so more scattering can raise them.", "Branches are counted from the lowest at each wavevector.", "The phonons' mesh has 990 wavevectors, and a listed mode's share of the heat is that of all its equivalent wavevectors together. The modes nearest Γ also stand for the longer waves that the mesh misses, so their shares, and those of the lowest frequencies, depend on the mesh. The four-phonon rates are sampled at random, so the lifetime and share of a mode that is scattered mostly that way can be far off.", "Tunnelling between branches is in the conductivity, and is left out of the shares of the heat and of the medians.", "Wavevectors q are in the reciprocal axes of the conventional cell. After ≡ comes the shortest equivalent one.", "The values leave out spin–orbit coupling."], "caution": "Some of these results are doubtful; see the notes after them.", "structure": {"cell": {"a": 7.928, "b": 11.557, "c": 6.384}, "sites": [["Y", "8j", 0.2335, 0.1002, 0], ["Te", "8j", 0.1274, 0.3524, 0], ["S", "4a", 0, 0, 0.25]], "relaxed_in": "r²SCAN+rVV10", "starting_structure": "a calculated one from the Alexandria database"}, "values": {"conductivity_W_per_m_K": 0.95, "conductivity_by_axis_W_per_m_K": {"a": 0.91, "b": 1.1, "c": 0.89}, "isotopically_pure_conductivity_W_per_m_K": 0.95, "conductivity_in_100_nm_grains_W_per_m_K": 0.84, "conductivity_by_axis_within_one_100_nm_grain_W_per_m_K": {"a": 0.76, "b": 0.92, "c": 0.85}, "frequency_below_which_heat_is_carried_in_100_nm_grains_cm-1": {"50%": 66, "90%": 249}, "percent_of_heat_by_the_lowest_three_branches_in_100_nm_grains": 41, "lattice_thermal_diffusivity_mm2_per_s": 0.68, "isochoric_heat_capacity_MJ_per_m3_K": 1.4, "heat_carriers": {"median_free_path_nm": 4.0, "median_speed_km_per_s": 1.8, "median_lifetime_ps": 2.1, "percent_of_heat_capacity_that_carries_half_the_heat": 2.9}, "frequency_below_which_heat_is_carried_cm-1": {"50%": 56, "90%": 213}, "percent_of_heat_by_frequency_cm-1": {"0 to 50": 48, "50 to 100": 26, "100 to 150": 10, "150 to 200": 5, "200 to 250": 2, "250 to 300": 4, "over 300": 4}, "percent_of_heat_by_branch": {"1": 18, "2": 16, "3": 14, "4": 3, "5": 4, "6": 3, "7 to 30": 42}, "modes_that_carry_the_most_heat": [{"branch": 3, "at": "q = (0, 1/5, 0)", "equivalent_wavevectors": 2, "frequency_cm-1": 28, "speed_km_per_s": 4.8, "lifetime_ps": 16, "percent_of_heat": 3.1}, {"branch": 1, "at": "q = (1/9, 0, 0)", "equivalent_wavevectors": 2, "frequency_cm-1": 9, "speed_km_per_s": 1.8, "lifetime_ps": 140, "percent_of_heat": 2.9}, {"branch": 3, "at": "q = (1/9, 0, 0)", "equivalent_wavevectors": 2, "frequency_cm-1": 21, "speed_km_per_s": 4.5, "lifetime_ps": 21, "percent_of_heat": 2.6}, {"branch": 2, "at": "q = (0, 1/5, 0)", "equivalent_wavevectors": 2, "frequency_cm-1": 10, "speed_km_per_s": 1.6, "lifetime_ps": 100, "percent_of_heat": 2.3}, {"branch": 2, "at": "q = (1/9, 1/5, 0)", "equivalent_wavevectors": 4, "frequency_cm-1": 18, "speed_km_per_s": 2.5, "lifetime_ps": 22, "percent_of_heat": 1.8}, {"branch": 3, "at": "q = (0, 1/5, 1/11)", "equivalent_wavevectors": 4, "frequency_cm-1": 31, "speed_km_per_s": 4.3, "lifetime_ps": 7.1, "percent_of_heat": 1.7}, {"branch": 3, "at": "q = (1/9, 1/5, 0)", "equivalent_wavevectors": 4, "frequency_cm-1": 33, "speed_km_per_s": 4.3, "lifetime_ps": 5.8, "percent_of_heat": 1.4}, {"branch": 3, "at": "q = (1/9, 1/5, 1/11)", "equivalent_wavevectors": 8, "frequency_cm-1": 35, "speed_km_per_s": 3.8, "lifetime_ps": 3.4, "percent_of_heat": 1.1}], "heat_capacity_weighted_anharmonic_linewidth_percent_of_frequency": 6.9, "cubic_forces_at_classical_thermal_displacements_percent_of_harmonic": 25, "four_phonon_percent_of_heat_carrying_phonons_scattering": 23, "tunnelling_percent_of_conductivity": 21}, "ground_state": {"method": "r²SCAN+rVV10", "program": "dft", "energy_above_hull_meV_per_atom": 60, "magnetic_order": "none"}, "notes_on_the_results": {"notes": ["The conductivity would be 30% higher without four-phonon scattering, and unchanged in the relaxation-time approximation.", "Our own correction for the longest sound waves, which phono3py's mesh samples poorly, gives 8% of the conductivity.", "The grains' walls are taken to scatter every phonon. The conductivity in grains includes 0.20 W/(m K) of tunnelling, which was calculated again with the walls' scattering added to the modes' widths. The values by axis within one grain include tunnelling.", "Tunnelling isn't calculated again for the mean values without four-phonon scattering and with one isotope of each element, but is held at 0.20 W/(m K).", "By the fitted force constants, the lowest optical mode at Γ is 43 cm⁻¹, with 67% of its kinetic energy on Y and 32% on S; and the lowest mode of the waves that double the cell, at the zone-boundary point q = (0, 0, 1) ≡ (0, 1, 0), is 37 cm⁻¹, moving the atoms mostly along c, with 54% of its kinetic energy on Y and 36% on Te. Under 40 cm⁻¹ the fit can be off by tens of cm⁻¹, and can hide a weak instability. A mode can be low because its atoms are heavy, so these shares needn't show which atom is held most loosely.", "At 600 K its phonons are strongly damped. Heat then also shifts their frequencies, which is left out, and can change the value by a third or more.", "A separate calculation of its harmonic spectrum, by frozen waves, found no imaginary mode at its own wavevectors.", "The remaining notes are on the crystal's structure and ground state.", "In r²SCAN+rVV10, a gap as narrow as this crystal's is often half the real one, or less."]}, "run_times": {"this_property": ["Drawing of randomly displaced supercells: 2 s on 4 vCPUs (AMD EPYC).", "r²SCAN+rVV10 single point, 132 runs: from 8 s (30 atoms, 18 k-points) to 2.0 min (50 atoms, 36 k-points) on 16 vCPUs, summing to 68 min.", "phono3py and FourPhonon, phonon Boltzmann transport with three-phonon scattering and randomly sampled four-phonon processes, after a fit of force constants to given forces (10 atoms, 990 three-phonon q-points): 3.6 min on 16 vCPUs (Intel Xeon).", "Together these used 19 vCPU-hours."]}}